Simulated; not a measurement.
{"formula": "LaAs2P3", "space_group": "P2_1/m", "property": "point defect", "of": {"defect": "Si on P's site", "site": ["P", "4f", 0.3841, 0.593, 0.0219]}, "method": {"name": "r²SCAN supercell at one k-point, searched from several starting structures in PBEsol, corrected for its size, and set against HSE06's band edges", "program": "VASP 6.6.1, with our DFT code for the band edges and the permittivity, and pydefect 0.10.1 for the correction", "known_error": "Twenty-four acceptors' levels were 0.26 eV from measured ones on average, and mostly too deep; formation energies were 0.5 eV off for Schottky and Frenkel pairs, nearly all in halides, and a like calculation of neutral oxygen vacancies was 0.8 eV off; those tests had no host whose gap r²SCAN closes."}, "notes": ["Charges from +1 to −3 were calculated, in a supercell of 48 atoms whose images lie 9.9 Å apart. There, at one mean-value k-point, away from Γ, VASP relaxed 16 defect structures with PBEsol, and then, with r²SCAN, the best at each charge that the defect held. A relaxation stops, often at its first step in the second functional, once it is predicted to gain under 4 meV more in the first or 8 meV in the second, and that gain is counted. One that runs out of steps may have up to 50 meV left. The size correction (after Kumagai and Oba) uses a static permittivity of 15 to 20 by axis, from our DFT code's perturbation theory with r²SCAN. That functional gives this crystal next to no gap, so the permittivity is a rough one, from a coarse k-mesh that avoids the points of high symmetry, and with the response to a field in HSE06. Of two sites it is on the one that is lowest at a charge of −1, by 0.93 eV in PBEsol. Its other charges were started only there, and on another site its levels may differ."], "caution": "Some of these results are doubtful; see the notes after them.", "structure": {"cell": {"a": 4.967, "b": 9.854, "c": 5.771, "beta": 107.26}, "sites": [["La", "2e", 0.0807, 0.25, 0.3861], ["As", "4f", 0.2785, 0.5517, 0.3778], ["P", "2e", 0.2837, 0.25, 0.9325], ["P", "4f", 0.3841, 0.593, 0.0219]], "relaxed_in": "r²SCAN", "starting_structure": "a calculated one, made by putting other elements into a structure from the Materials Project or the Crystallography Open Database and relaxing it with the learned potential PET-OMat"}, "values": {"host_band_gap_eV": 0.09, "stable_charges": [0, -1], "transition_levels": [{"charges": "0/-1", "above_valence_band_eV": 0.02, "below_conduction_band_eV": 0.07, "kind": "shallow acceptor"}], "formation_energy_with_fermi_level_at_valence_band_top_eV": {"0": 0.45, "-1": 0.47}, "formation_energy_with_fermi_level_in_mid_gap_eV": 0.43, "growth_for_these_energies": {"favours_the_defect": "most", "chemical_potentials_from_elements_at_0_K_eV": {"Si": -0.43, "P": -0.09}, "in_equilibrium_with": ["the phases into which the crystal would decompose, in its place", "elemental As", "solid LaAs₂ from the Materials Project", "solid LaP₅ from the Materials Project", "solid LaSi₂P₆ from the Materials Project"]}}, "ground_state": {"method": "r²SCAN", "program": "our DFT code", "energy_above_hull_meV_per_atom": 11, "magnetic_order": "none"}, "notes_on_the_results": {"notes": ["Aligned by the mean electrostatic potential, HSE06's valence-band top lies 0.10 eV below r²SCAN's, and its conduction-band bottom 0.08 eV above r²SCAN's, whose bands overlap by 0.09 eV with the supercell's settings. Since its bands meet or nearly do, r²SCAN's edges needn't be the same states as HSE06's, so whatever rests on them is rough. Unless it is said below, a deep level stays put while those edges move, so its depth changes by that edge's shift.", "The level (0/−1) is shallow: no deeper state of its hole was found by a search that began in PBEsol, and a hydrogen-like model with a calculated band mass of 0.45 free-electron masses binds it by roughly 0.019 eV.", "At a charge of −1, it has 2 P at 2.29 Å and 1 As at 2.36 Å, where P had 2 P at 2.22 Å and 1 As at 2.30 Å.", "These energies put the crystal 11 meV per atom above its competing phases of other formulas, which is within the functional's error, so it is taken as level with them, which narrows the chemical potentials' range or fixes them.", "Much of the conduction-band bottom lies on La, whose 4f levels r²SCAN misplaces, so the defect's levels are less sure than usual.", "With the Fermi level at the valence-band top, the formation energy is 1.75 eV at a charge of −3. By these runs that charge is never stable, and in a larger cell the defect may not keep it.", "The level (0/−1) lies so near the conduction-band bottom that the charge −1 may not be stable. With so narrow a gap in r²SCAN the bands are far from parabolic, so the band mass is rough, and so is a shallow level's depth. Only the nearest neighbours are listed, so longer bonds may be left out.", "The remaining notes are on the crystal's structure and ground state.", "The ground state's bands, in r²SCAN, touch or overlap only slightly, and that functional can close a real gap."]}, "run_times": {"this_property": ["Our DFT code, r²SCAN single point (12 atoms, 40 k-points): 13 s on 4 vCPUs (Intel Xeon Platinum 8259CL).", "Our DFT code, HSE06 single point with band energies, 2 runs (12 atoms, 72 k-points): 3.0 min (bands at 5 k-points) and 4.8 min (bands at 4 k-points) on 16 vCPUs (AMD EPYC).", "Our DFT code, r²SCAN single point with band energies (12 atoms, 90 k-points, bands at 4 k-points): 10 s on 4 vCPUs (AMD EPYC 9R45).", "Our DFT code, r²SCAN DFPT permittivity and Born charges with their ground state (12 atoms, 40 k-points): 28 min on 4 vCPUs (Intel Xeon Platinum 8259CL).", "Our DFT code, HSE06 DFPT permittivity and Born charges with their ground state (12 atoms, 40 k-points): 54 min on 32 vCPUs (Intel Xeon).", "Our DFT code, r²SCAN DFPT Γ-point phonons with their ground state (12 atoms, 40 k-points): 45 min on 4 vCPUs (Intel Xeon 6975P-C).", "pydefect, finite-size charge corrections, 16 runs: 2 to 3 s each on 4 vCPUs (AMD EPYC), summing to 42 s.", "Its runs, timed or not, include those on the perfect crystal, and any on an element, but not those behind its hull of competing phases."]}}